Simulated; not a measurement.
{"formula": "NaPrO2", "space_group": "I4_1/amd", "property": "point defect", "of": {"defect": "Mg on Pr's site"}, "method": {"name": "r²SCAN supercell at one k-point, searched from several starting structures in PBEsol, relaxed in VASP, given its energies by single points in our DFT code, corrected for its size, and set against HSE06's band edges", "program": "VASP 6.6.1 for the supercells' structures, with our DFT code for their energies, our DFT code for the band edges and the permittivity, and pydefect 0.10.1 for the correction", "known_error": "Twenty-four acceptors' levels were 0.26 eV from measured ones on average, and mostly too deep, and localised holes were up to 0.8 eV too deep; formation energies were 0.5 eV off for Schottky and Frenkel pairs, nearly all in halides, and a like calculation of neutral oxygen vacancies was 0.8 eV off. All those tests but the oxygen vacancies' had VASP's energies for the supercells, and not our DFT code's. The cells weren't relaxed again in our DFT code, which would usually change the energies only slightly. A capture's relaxation and emission peak are more sensitive to that."}, "notes": ["Charges from +3 to −1 were calculated, in a supercell of 64 atoms whose images lie 9.6 Å apart. There, at one mean-value k-point, away from Γ, VASP relaxed 19 defect structures with PBEsol, and then, with r²SCAN, the best at each charge that the defect held. A relaxation stops, often at its first step in the second functional, once it is predicted to gain under 4 meV more in the first or 8 meV in the second, and that gain is counted. One that runs out of steps may have up to 50 meV left. The size correction (after Kumagai and Oba) uses a static permittivity of 14 to 27 by axis.", "Aligned by the mean electrostatic potential, HSE06's valence-band top lies 0.74 eV below r²SCAN's, and its conduction-band bottom 0.11 eV above r²SCAN's, whose gap is 3.89 eV with the supercell's settings. The 4f electrons of Pr are held in the core, so any band edge, level or trapping that they would bring is left out. Unless it is said below, a deep level stays put while those edges move, so its depth changes by that edge's shift.", "The competing phases have Pr only as trivalent, so a real phase with another valence could raise the defect's least cost.", "A real Pr ion may take a hole itself, and turn tetravalent, so a state or level that has holes on other atoms may not be real.", "The remaining notes are on the crystal's structure and ground state.", "Pr is calculated as trivalent, with its 4f electrons held in the core, so their moment and levels are left out. Its PAW file is pslibrary's, regenerated with an added f projector that was set by agreement with VASP.", "Pr's filled 4f level can really lie above the anions' bands, and narrow the gap greatly.", "The gap in r²SCAN is usually too narrow, unless a real 4f level lies inside it."], "caution": "Some of these results are doubtful; see the notes after them.", "structure": {"origin_choice": 2, "cell": {"a": 4.784, "c": 11.135}, "sites": [["Na", "4a", 0, 0.75, 0.125], ["Pr", "4b", 0, 0.25, 0.375], ["O", "8e", 0, 0.25, 0.156]], "relaxed_in": "r²SCAN", "starting_structure": "a calculated one from the Materials Project"}, "values": {"host_band_gap_eV": 4.74, "stable_charges": null, "transition_levels": [{"charges": "+2/0", "above_valence_band_eV": null, "below_conduction_band_eV": null}, {"charges": "0/-1", "above_valence_band_eV": 1.17, "below_conduction_band_eV": 3.57, "kind": "hole localised at the defect"}], "formation_energy_with_fermi_level_at_valence_band_top_eV": {"+2": null, "+1": null, "0": 1.89, "-1": 3.06}, "formation_energy_with_fermi_level_in_mid_gap_eV": 0.69, "growth_for_these_energies": {"favours_the_defect": "most", "chemical_potentials_from_elements_at_0_K_eV": {"Mg": -4.85, "Pr": -7.58}, "in_equilibrium_with": ["O₂ gas at 1000 K and 1 bar", "solid Na₂O from the Materials Project", "solid MgO from the Materials Project"]}, "unpaired_electrons_outside_4f_shells": {"+2": null, "0": 1, "-1": 0}, "capture_of_a_carrier": {"charge_before": 0, "captures": "electron", "zero_phonon_line_eV": 3.57, "relaxation_energy_eV": 0.95, "mean_phonon_energy_meV": 46, "huang_rhys_factor": 20.9, "classical_barrier_to_nonradiative_capture_eV": 1.79, "emission_peak_if_radiative_eV": 2.61, "emission_width_at_300_K_eV": 0.58}}, "ground_state": {"method": "r²SCAN", "program": "our DFT code", "energy_above_hull_meV_per_atom": 0, "magnetic_order_without_4f_moments": "none"}, "notes_on_the_results": {"notes": ["The formation energies and levels are from single points in our DFT code with r²SCAN, at the same k-point, on the structures that VASP relaxed: the perfect cell's and the defect's at charges of +3, +2, +1, 0 and −1, and also as the trapped hole distorts it. The elements' energies are our DFT code's too, as the chemical potentials are. The structures, the spins, the orbitals that decide which states count and the relaxation that follows a capture are VASP's. So are r²SCAN's own gap and band edges above, and the energy by which the perfect crystal traps a carrier, which therefore compares only roughly with the energies here. Our DFT code holds the 4f electrons of Pr in the core too, with an f projector that was set by agreement with VASP.", "The level (+2/0) isn't settled, since if the localised hole comes out too deep, it comes out too near the valence band. At the level (0/−1) the hole is localised on a single O (one with 3 Na and 2 Pr neighbours). Its energy is taken from the orbital that it empties, in the distorted cell with that orbital filled, since r²SCAN would spread it out, and moves with the valence-band top from r²SCAN to HSE06.", "At a charge of −1, it has 6 O at 2.14 to 2.60 Å, where Pr had 6 O at 2.42 Å. At a charge of +2, with one unpaired electron and 71% of the atoms' spin on two O, it has 4 O at 1.97 to 2.04 Å, where Pr had 6 O at 2.42 Å (of which 2 O are now 2.72 to 2.81 Å away), and lies 0.6 Å off the site, and one O atom has moved 1.7 Å off its site, and two O have formed a bond of 1.48 Å. At a charge of 0 the defect has the localised hole. 66% of its orbital is on one O, with 23% in all on two more O, up to 4.7 Å away. The first O's 3 bonds to Na, of 2.34 to 2.57 Å, lengthen by between 0.03 and 0.13 Å, and its 2 bonds to Pr, of 2.39 to 2.41 Å, lengthen by between 0.02 and 0.14 Å.", "At a charge of 0 the defect can capture an electron from the conduction-band bottom, which frees 3.57 eV. The atoms then move, by 2.8 amu^½ Å in mass-weighted distance, and give 0.95 eV to phonons, so the emission peaks at 2.61 eV. Of that relaxation, 0.40 eV is the correction for the cell's size, mostly for the ions' polarisation beyond it. The motion and its forces are only those within the cell. By the forces that set off that motion, the phonons' mean energy is 46 meV, and so the Huang–Rhys factor is 21. That makes the band 0.49 eV wide at half its height in the cold, and 0.58 eV at 300 K. The two states' parabolas cross 1.8 eV up, which is the classical barrier to capture without light. Any error in HSE06's gap passes into these energies. Stiff modes rule the phonons' mean energy, so the Huang–Rhys factor is a lower bound. In our tests in GaN, this method's emission peaks were 0.15 to 0.9 eV too low.", "By this method a hole also traps itself in the perfect crystal, by 0.35 eV, so no more than the rest of its depth binds it to the defect.", "O₂ is taken as no richer than at 1000 K and 1 bar, and all else is at 0 K. With the Fermi level less than 1.68 eV below the conduction-band bottom its energy is below zero, so it would form until it had pushed the Fermi level back.", "Only the nearest neighbours are listed, so longer bonds may be left out. HSE06 often makes so wide a gap too narrow, by a few tenths of an eV or, in the widest, by over 2 eV, so levels may lie further from one edge or both than is given, and one just inside the true gap may be missed. The edges' error also passes into the formation energies of charged states, and of those with a shallow or localised carrier.", "With two or more holes, this defect may have a lower structure than the search found, since two O atoms can then bond, and not every pair was tried. So the values that this is likeliest to change aren't given, and the others are for the structures that were found.", "The remaining notes are on the crystal's structure and ground state.", "Learned potentials relaxed some other structures of this formula and put them higher, and DFT didn't calculate them, so one may still be lower."]}, "run_times": {"this_property": ["Our DFT code, r²SCAN single point (8 atoms, 75 k-points): 6 s on 4 vCPUs (Intel Xeon).", "Our DFT code, HSE06 single point with band energies (8 atoms, 75 k-points, bands at 2 k-points): 24 s on 16 vCPUs (AMD EPYC).", "Our DFT code, r²SCAN single point with band energies (8 atoms, 147 k-points, bands at 4 k-points): 8 s on 4 vCPUs (Intel Xeon).", "Our DFT code, r²SCAN DFPT Γ-point phonons, permittivity and Born charges with their ground state (8 atoms, 75 k-points, 144-point k-mesh for the field's response in a reduced basis, 384-point k-mesh for the sum of the electric susceptibility): 3.3 min on 4 vCPUs (AMD EPYC).", "pydefect, finite-size charge corrections, 33 runs: 2 to 5 s each on 4 vCPUs, summing to 88 s.", "Our DFT code, r²SCAN single point, 7 runs (64 atoms, 1 k-point): from 27 s (charged cell) to 3.2 min (spin-polarised) on 16 vCPUs (Intel Xeon), summing to 11 min.", "Our DFT code, r²SCAN single point with band energies (8 atoms, 147 k-points, bands at 18 k-points): 16 s on 16 vCPUs (Intel Xeon).", "Its runs, timed or not, include those on the perfect crystal, and any on an element, but not those behind its hull of competing phases."]}}